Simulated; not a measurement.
{"formula": "Y2ScC2", "space_group": "C2/m", "property": "relaxed structure and formation energy", "method": {"name": "r²SCAN", "program": "dft", "known_error": "On alloys and other crystals with few anions or none in our tests, it missed measured formation enthalpies by 0.05 eV per atom and volumes by 1.5% on average. Its competing phases and elements may have used any of our builds. Put on one zero, their energies agreed within 0.13 meV per atom in nine of ten, but about one magnetic run in fifty ended in another state."}, "notes": ["A learned potential took the relaxation's first steps, and DFT finished it. No distortion of lower symmetry was looked for, except any that an order of spins or orbitals brings, so the crystal may be unstable against one.", "In our tests the cohesive energies of 22 transition metals missed by 0.4 eV per atom on average, and a compound carries its elements' errors in proportion.", "A label such as Y1 counts that element's sites, in the structure's order.", "Our list of phases has no other structure of this formula, so none was compared.", "Its gap is called direct or indirect in the zone of the magnetic cell, which is twice as large as the crystal's primitive cell and folds its bands.", "In an intermetallic compound, boride, carbide or silicide of a transition metal, the gap in r²SCAN can be too wide as well as too narrow.", "r²SCAN can choose the wrong magnetic order, or give one to a crystal that really has none."], "structure": {"cell": {"a": 11.383, "b": 5.067, "c": 7.141, "beta": 112.91}, "sites": [["Y", "4i", 0.0155, 0, 0.239], ["Y", "4i", 0.3331, 0, 0.9228], ["Sc", "4i", 0.3546, 0, 0.395], ["C", "4i", 0.1752, 0, 0.1021], ["C", "4i", 0.4935, 0, 0.7276]], "relaxed_in": "r²SCAN", "before_relaxation": {"source": "a calculated one from the Alexandria database", "space_group": "C2/m", "cell": {"a": 11.359, "b": 5.083, "c": 7.11, "beta": 112.42}, "sites": [["Y", "4i", 0.0134, 0, 0.24], ["Y", "4i", 0.3332, 0, 0.9212], ["Sc", "4i", 0.3533, 0, 0.397], ["C", "4i", 0.175, 0, 0.1024], ["C", "4i", 0.494, 0, 0.7285]]}}, "values": {"formation_energy_eV_per_atom": -0.432, "energy_above_hull_meV_per_atom": 73, "cohesive_energy_eV_per_atom": 5.93, "band_gap_eV": 0.29, "gap_is_direct": false, "least_direct_gap_eV": 0.34, "density_g_per_cm3": 4.32, "volume_Å3_per_atom": 18.97, "magnetic_order": "antiferromagnetic", "kind_of_order_is_decided_in_this_method": true, "net_moment_μB_per_formula_unit": 0.0, "dimensions_of_bonding": 3, "is_polar": false, "nearest_neighbours_Å": {"Sc–C": 2.22, "Y–C": 2.38}, "neighbours": {"Y1": "4 C (1 at 2.38 and 3 at 2.55 Å), 6 Y at 3.29 to 3.68 Å and 5 Sc (2 at 3.53, 2 at 3.55 and 1 at 3.58 Å)", "Y2": "5 C at 2.51 to 2.69 Å, 3 Sc (1 at 3.28 and 2 at 3.52 Å) and 8 Y at 3.49 to 3.68 Å", "Sc": "3 C (1 at 2.22 and 2 at 2.28 Å), 1 Sc at 3.06 Å and 8 Y at 3.28 to 3.58 Å", "C1": "1 Sc at 2.28 Å and 5 Y at 2.38 to 2.58 Å", "C2": "2 Sc at 2.22 and 2.28 Å and 4 Y (1 at 2.51, 2 at 2.55 and 1 at 2.69 Å)"}, "lowest_mixture_of_other_formulas": [{"formula": "Y2C", "space_group": "R-3m", "share_of_atoms": 0.51, "formation_energy_eV_per_atom": -0.418, "structure_is_from": "the Materials Project"}, {"formula": "Sc4C3", "space_group": "I-43d", "share_of_atoms": 0.35, "formation_energy_eV_per_atom": -0.641, "structure_is_from": "the Materials Project"}, {"formula": "Y3C4", "space_group": "P4/mnc", "share_of_atoms": 0.14, "formation_energy_eV_per_atom": -0.475, "structure_is_from": "the Materials Project"}], "energy_above_that_mixture_meV_per_atom": 73}, "notes_on_the_results": {"notes": ["The hull is built from a list of measured and predicted phases of these elements, in the same method. Most of those were relaxed by a learned potential and then loosely by DFT, which in a few left the potential's cell as it was. Unlike the crystal, the competing phases and elements weren't searched for opposed orders of spins that no one atom holds, which could lower some of them.", "Through its 4 C, Y1 shares edges with 5 Y, and corners with 4 Y (Y–C–Y 91 to 175°) and 6 Sc. Through its 5 C, Y2 shares edges with 7 Y and 1 Sc, and corners with 4 Y (Y–C–Y 91 to 175°) and 5 Sc. Through its 3 C, Sc shares edges with 1 Y and 1 Sc, and corners with 11 Y.", "The formation energy is relative to hcp Y (ferromagnetic in r²SCAN, unlike the real metal; the moments lower that metal by about 40 meV per Y atom), hcp Sc (ferromagnetic in r²SCAN, unlike the real metal; the moments lower that metal by about 40 meV per Sc atom) and graphite.", "Each spin is spread over several atoms or lies between them. The spin density's absolute value adds up to 0.78 μB per formula unit, and the moments within atomic spheres, without their signs, to 0.14. The state that counts as parallel spins has a net moment of 0.98 μB per formula unit."]}, "run_times": {"relaxation_and_ground_state": ["The learned potential PET-MAD, first guess at the structure, which DFT may not use (10 atoms): 13 s on 4 vCPUs (Intel Xeon).", "r²SCAN single point, 2 runs (10 atoms): 16 s (240 k-points, light settings) and 17 s (60 k-points, spin-polarised) on 4 vCPUs (Intel Xeon).", "r²SCAN single point, 11 runs: from 8 s (10 atoms, 480 k-points) to 24 s (20 atoms, 144 k-points, spin-polarised, light settings) on 16 vCPUs, summing to 2.5 min.", "r²SCAN relaxation, 2 runs (10 atoms, 240 k-points, 5 steps): 13 s and 15 s (spin-polarised) on 16 vCPUs (AMD EPYC).", "r²SCAN single point, 27 runs (spin-polarised): from 11 s (10 atoms, 72 k-points, light settings) to 5.5 min (20 atoms, 240 k-points) on 4 vCPUs (Intel Xeon), summing to 28 min.", "r²SCAN relaxation (20 atoms, 240 k-points, spin-polarised, 5 steps): 1.8 min on 16 vCPUs (Intel Xeon).", "r²SCAN single point with band energies (20 atoms, 240 k-points, bands at 103 k-points, spin-polarised): 3.6 min on 16 vCPUs (Intel Xeon).", "r²SCAN single point with band energies, 2 runs (20 atoms, 240 k-points, spin-polarised): 2.7 min (bands at 37 k-points) and 2.7 min (bands at 15 k-points) on 4 vCPUs (Intel Xeon).", "Together these used 4.5 vCPU-hours."]}}